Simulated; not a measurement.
{"formula": "Mg2TeSe", "space_group": "P3m1", "property": "point defect", "of": {"defect": "interstitial Te"}, "method": {"name": "HSE06 supercell at one k-point, with the atoms held where r²SCAN+rVV10 left them after a search in PBEsol, and corrected for its size", "program": "VASP 6.6.1, with our DFT code for the band gap and the permittivities, and pydefect 0.10.1 for the correction"}, "notes": ["Charges from +4 to −2 were calculated, in a supercell of 48 atoms whose images lie 11.3 Å apart. There, at one mean-value k-point, away from Γ, VASP relaxed 34 defect structures with PBEsol, and then, with r²SCAN+rVV10, the best at each charge that the defect held. A relaxation stops, often at its first step in the second functional, once it is predicted to gain under 4 meV more in the first or 8 meV in the second, and that gain is counted. One that runs out of steps may have up to 50 meV left. The size correction (after Kumagai and Oba) uses a static permittivity of 7.0 to 7.5 by axis.", "The remaining notes are on the crystal's structure and ground state.", "The gap in r²SCAN+rVV10 is typically 20 to 30% too narrow, by our tests.", "With spin–orbit coupling a gap in r²SCAN+rVV10 is usually too narrow, so it needn't be nearer the real one than the gap without."], "caution": "Some of these results are doubtful; see the notes after them.", "values": {"host_band_gap_eV": 2.67, "stable_charges": [2, 1, 0, -2], "transition_levels": [{"charges": "+2/+1", "above_valence_band_eV": 0.29, "below_conduction_band_eV": 2.37}, {"charges": "+1/0", "above_valence_band_eV": 0.5, "below_conduction_band_eV": 2.17}, {"charges": "0/-2", "above_valence_band_eV": 2.03, "below_conduction_band_eV": 0.64}]}, "structure": {"cell": {"a": 4.38, "c": 7.116}, "sites": [["Mg", "1a", 0, 0, 0], ["Mg", "1b", "1/3", "2/3", 0.4598], ["Te", "1a", 0, 0, 0.6073], ["Se", "1b", "1/3", "2/3", 0.0989]], "relaxed_in": "r²SCAN+rVV10", "starting_structure": "a calculated one from the Alexandria database"}, "ground_state": {"method": "r²SCAN+rVV10", "program": "our DFT code", "energy_above_hull_meV_per_atom": 35, "magnetic_order": "none"}, "notes_on_the_results": {"notes": ["VASP then ran HSE06 on six of the defect's structures and on the perfect cell, with the atoms held. Those are the states that were stable in r²SCAN or might become so, and the hybrid hasn't tested any other charge. The valence-band top is the perfect cell's highest level, moved by r²SCAN's step from its k-point to the true top, and the gap of 2.7 eV is HSE06's by our DFT code. These values leave out spin–orbit coupling, which narrows the ground state's gap by 0.26 eV.", "As the Fermi level rises through the gap, the defect's charge goes from +2 to +1, then 0, then −2. (+2/+1) lies 0.29 eV above the valence-band top and 2.37 eV below the conduction-band bottom. (+1/0) lies 0.50 eV above the valence-band top and 2.17 eV below the conduction-band bottom. (0/−2) lies 2.03 eV above the valence-band top and 0.64 eV below the conduction-band bottom. It takes more than one electron at once (negative U), and there the charge −1 lies 0.44 eV higher.", "Counting from the valence-band top, the study from r²SCAN+rVV10's energies, in the same gap, has (+2/+1) at 0.25 eV; (+1/0) at 0.54 eV; (0/−2) at 1.98 eV.", "At a charge of −2, it has 6 Mg at 2.76 to 2.88 Å and 3 Se at 3.27 Å. At a charge of 0, it has 1 Se at 2.68 Å, 4 Mg at 2.82 to 3.26 Å and 1 Te at 3.10 Å, and one Mg atom has moved 1.7 Å away from it. At a charge of +1, with one unpaired electron and 55% of the atoms' spin on one Te, it has 1 Se at 2.65 Å, 2 Mg at 2.86 to 3.18 Å and 1 Te at 3.11 Å, and one Mg atom has moved 1.9 Å away from it. At a charge of +2, it has 1 Se at 2.69 Å, 1 Mg at 2.79 Å and 2 Te at 3.00 to 3.04 Å, and one Mg atom has moved 2.0 Å away from it.", "At a charge of +4 and −2 at least one starting structure didn't settle, or rearranged the whole cell, and is left out. That near the valence-band top, and at so high a charge, (+2/+1) may not lie in the gap at all, given the error of the correction for the cell's size. Not every starting structure settled in the search for a distortion that traps a hole at a charge of −2, so a lower state at a charge of −1 may have been missed.", "Each charge's spin was chosen at a k-point that splits degenerate levels, and in PBEsol unless another came close there, so a higher one may be the true one. Only its likeliest places were calculated, so a lower one may have been missed. At a charge of +2 it has pushed one Mg so far that it may have taken that atom's site, and left that atom as the interstitial. The two may then cost less apart. Only the nearest neighbours are listed, so longer bonds may be left out.", "The charge +1 is stable by only 0.11 eV, which is within this method's error, so it may not be stable at all. HSE06 often makes so wide a gap too narrow, by a few tenths of an eV or, in the widest, by over 2 eV, so levels may lie further from one edge or both than is given, and one just inside the true gap may be missed.", "The remaining notes are on the crystal's structure and ground state.", "Another structure of this formula, one from Alexandria in space group I-42d, lies 12 meV per atom below the crystal."], "on_the_method": {"known_error": "This sort of defect wasn't checked systematically, but donors' levels deeper than 0.1 eV were 0.3 eV from measured ones on average, and anion vacancies' 0.5 eV."}}, "run_times": {"this_property": ["Our DFT code, r²SCAN single point, 2 runs (4 atoms): 6 s (108 k-points) and 11 s (450 k-points) on 4 vCPUs (AMD EPYC).", "Our DFT code, r²SCAN single point with band energies, 2 runs (4 atoms, 108 k-points): 6 s (bands at 7 k-points) and 11 s (bands at 68 k-points) on 4 vCPUs (AMD EPYC).", "Our DFT code, HSE06 single point (4 atoms, 108 k-points): 12 s on 16 vCPUs (AMD EPYC).", "Our DFT code, r²SCAN single point with band energies (4 atoms, 196 k-points, bands at 4 k-points): 8 s on 4 vCPUs (Intel Xeon).", "Our DFT code, r²SCAN DFPT Γ-point phonons, permittivity and Born charges with their ground state (4 atoms, 144 k-points, further k-points of its own for the field's response): 42 s on 4 vCPUs (AMD EPYC).", "pydefect, finite-size charge corrections, 45 runs: 2 to 6 s each on 4 vCPUs, summing to 1.8 min.", "Its runs, timed or not, include those on the perfect crystal, and the semilocal search for the defect's structures."]}}